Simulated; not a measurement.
{"formula": "Zn2V2O7", "space_group": "C2/c", "property": "a calculation that gave no result", "of": {"calculation": "a search for hops in a learned potential", "settings": {"ion": "O", "by": "vacancy"}}, "method": {"name": "a search for hops in a learned potential, for the crystal as relaxed in r²SCAN", "program": "UPET 0.3.1, and the DFT code"}, "notes": ["The remaining notes are on the crystal's structure and ground state.", "In our tests on thirteen oxides of pentavalent V, the gap in r²SCAN was from 13% narrower than the measured one to 30% wider, and more often wider."], "structure": {"cell": {"a": 7.47, "b": 8.262, "c": 10.1, "beta": 111.62}, "sites": [["Zn", "8f", 0.1773, 0.0744, 0.4791], ["V", "8f", 0.2436, 0.255, 0.7936], ["O", "4e", 0, 0.6879, 0.25], ["O", "8f", 0.1108, 0.096, 0.105], ["O", "8f", 0.2156, 0.2703, 0.3618], ["O", "8f", 0.2169, 0.4163, 0.1143]], "relaxed_in": "r²SCAN", "starting_structure": "a calculated one from the Materials Project"}, "ground_state": {"method": "r²SCAN", "program": "dft", "energy_above_hull_meV_per_atom": 0, "magnetic_order": "none"}, "notes_on_the_results": {"notes": ["No barrier is given for O by vacancies, since in the learned potential PET-MAD the defect relaxes in ways that differ by 1.56 eV on like sites. So DFT had no sound path to calculate. The search ran in the learned potential PET-MAD, in a supercell of 88 atoms that repeats every 10.1 Å, with the crystal's lattice held. The vacancy and its saddles were then relaxed again in a cell of 264 atoms (14.6 Å), whose energies are given. The potential has no notion of charge. The vacancy is lowest at O4 (1 atom of V has moved 1.1 Å). It is 0.42 eV higher at O3 (1 atom of V has moved 1.1 Å) and 2.65 eV higher at O1. A plain vacancy at O2 isn't stable. Energies are counted from the vacancy's lowest form. The vacancy's lowest hops are one from O4 to O4, of 4.11 Å along [201], with its saddle at 0.55 eV (2.00 in the smaller cell); one from O4 to O3, in which 2 atoms move together, by 2.96 and 2.95 Å, at 0.59 eV (2.27 in the smaller cell); one from O4 to O4, in which 2 atoms move together, by 3.03 and 2.75 Å, at 0.75 eV (1.63 in the smaller cell); one from O4 to O3, in which 2 atoms move together, by 2.95 and 2.95 Å, at 1.20 eV (1.91 in the smaller cell); one from O3 to O3, in which 2 atoms move together, by 2.95 and 2.81 Å, at 1.52 eV. Of 31 candidate hops, 17 were followed to a saddle. As the potential relaxes them, without DFT, the hops that it followed to a saddle cross the crystal in the ab plane at 0.75 eV, which fails a check and may be far off. That figure doesn't count as a value. Every barrier, place, length and energy here, but the perfect crystal's, comes from structures that the learned potential relaxed and DFT didn't. Within one search, any second potential only recalculates the energies, with no atom moved, and its figures aren't given here.", "In hindsight, the atoms don't move in step in the hops whose moves are 2.96 and 2.95 Å; and 2.95 and 2.95 Å; and 2.95 and 2.81 Å, though they're said to move together. At the top of each path, at least one of them has under a third of the fastest one's pace, for the length of its move."]}, "run_times": {"this_calculation": ["The learned potential PET-MAD, relaxations and nudged elastic bands for a vacancy's hops (87 atoms, at least 17 paths, minima and saddles relaxed again with 263 atoms): 2.2 h on 16 vCPUs (AMD EPYC)."]}}